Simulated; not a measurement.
{"formula": "Y2Ag2Sn", "space_group": "P4/mbm", "property": "Bader charges", "method": {"name": "r²SCAN, with Bader's analysis of the density", "program": "our DFT code", "known_error": "In our tests on over 100 crystals, our DFT code's and VASP's mean charges of an element differed by 0.01 e in the median, and by about 0.3 e at most, in perchlorates, where our DFT code's match a calculation with all the electrons."}, "notes": ["A Bader charge is not an oxidation state: in a salt it's usually smaller, and in an alloy it also counts how the atoms share the space.", "Our own script averages the atoms' charges, and gives any maximum of the density on a bond between two like atoms of a non-metal or metalloid to those atoms.", "Electrons between the atoms, as in an electride, count as an atom's unless the density has a maximum there.", "The values leave out spin–orbit coupling."], "structure": {"cell": {"a": 7.782, "c": 3.922}, "sites": [["Y", "4g", 0.1719, 0.6719, 0], ["Ag", "4h", 0.3744, 0.8744, 0.5], ["Sn", "2b", 0, 0, 0.5]], "relaxed_in": "r²SCAN", "starting_structure": "a calculated one from the Alexandria database"}, "values": {"mean_charges_e": {"Y": 1.66, "Ag": -1.25, "Sn": -0.83}, "mean_basin_volumes_Å3": {"Y": 16.7, "Ag": 26.3, "Sn": 32.8}}, "ground_state": {"method": "r²SCAN", "program": "our DFT code", "energy_above_hull_meV_per_atom": 88, "magnetic_order": "none"}, "run_times": {"this_property": ["Our DFT code, r²SCAN single point with Bader charges (10 atoms, 400 k-points): 22 s on 4 vCPUs (AMD EPYC)."]}}